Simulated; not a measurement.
{"formula": "BaCu2O2", "space_group": "I4_1/amd", "property": "point defect", "of": {"defect": "N on O's site"}, "method": {"name": "HSE06 supercell at one k-point, with the atoms held where r²SCAN left them after a search in PBEsol, and corrected for its size", "program": "VASP 6.6.1, with our DFT code for the band gap and the permittivities, and pydefect 0.10.1 for the correction", "known_error": "Only two deep acceptors' levels were checked, which were 0.06 and 0.13 eV deeper than measured."}, "notes": ["Charges from +1 to −1 were calculated, in a supercell of 50 atoms whose images lie 10.0 Å apart. There, at one mean-value k-point, away from Γ, VASP relaxed six defect structures with PBEsol, and then, with r²SCAN, the best at each charge that the defect held. A relaxation stops, often at its first step in the second functional, once it is predicted to gain under 4 meV more in the first or 8 meV in the second, and that gain is counted. One that runs out of steps may have up to 50 meV left. The size correction (after Kumagai and Oba) uses a static permittivity of 11.0 to 16.5 by axis.", "Each charge's spin was chosen in PBEsol, at a k-point that splits degenerate levels, so a higher one may be the true one. Only the nearest neighbours are listed, so longer bonds may be left out.", "The remaining notes are on the crystal's structure and ground state.", "r²SCAN puts Cu's and Ag's filled d levels too high, so such a compound's gap is typically 0.8 to 1.5 eV too narrow, and can close."], "caution": "Some of these results are doubtful; see the notes after them.", "structure": {"origin_choice": 2, "cell": {"a": 5.729, "c": 10.033}, "sites": [["Ba", "4a", 0, 0.75, 0.125], ["Cu", "8d", 0, 0, 0.5], ["O", "8e", 0, 0.25, 0.1372]], "relaxed_in": "r²SCAN", "starting_structure": "a measured one from the Crystallography Open Database"}, "values": {"host_band_gap_eV": 2.58, "stable_charges": [0, -1], "further_charges_may_be_stable": true, "transition_levels": [{"charges": "0/-1", "above_valence_band_eV": 1.25, "below_conduction_band_eV": 1.33}]}, "ground_state": {"method": "r²SCAN", "program": "our DFT code", "energy_above_hull_meV_per_atom": 0, "magnetic_order": "none"}, "notes_on_the_results": {"notes": ["VASP then ran HSE06 on four of the defect's structures and on the perfect cell, with the atoms held. Those are the states that were stable in r²SCAN or might become so, and the hybrid hasn't tested any other charge. The valence-band top is the perfect cell's highest level, moved by r²SCAN's step from its k-point to the true top, and the gap of 2.6 eV is HSE06's by our DFT code.", "A charge of +1 isn't counted, since its last carriers may belong to the host, and stay near the defect only in so small a cell. But it may be a real state of the defect.", "As the Fermi level rises through the gap, the defect's charge seems to go from +1 to 0, then −1. (+1/0) isn't settled, and came out 0.03 eV above the valence-band top and 2.55 eV below the conduction-band bottom. (0/−1) lies 1.25 eV above the valence-band top and 1.33 eV below the conduction-band bottom.", "Counting from the valence-band top, the study from r²SCAN's energies, in the same gap, has (0/−1) at 1.49 eV.", "At a charge of −1, it has 2 Cu at 1.82 Å and 1 Ba at 2.61 Å, where O had 2 Cu at 1.83 Å and 1 Ba at 2.63 Å. At a charge of 0, with one unpaired electron and 51% of the atoms' spin on one N, it has 2 Cu at 1.79 Å and 1 Ba at 2.75 Å, where O had 2 Cu at 1.83 Å and 1 Ba at 2.63 Å. At a charge of +1, with two unpaired electrons and 61% of the atoms' spin on one N and two Cu, it has 2 Cu at 1.78 Å and 1 Ba at 2.76 Å, where O had 2 Cu at 1.83 Å and 1 Ba at 2.63 Å.", "HSE06 often makes so wide a gap too narrow, by a few tenths of an eV or, in the widest, by over 2 eV, so levels may lie further from one edge or both than is given, and one just inside the true gap may be missed."]}, "run_times": {"this_property": ["Our DFT code, r²SCAN single point (10 atoms, 75 k-points): 9 s on 4 vCPUs (Intel Xeon Platinum 8259CL).", "Our DFT code, HSE06 single point (10 atoms, 75 k-points): 19 s on 16 vCPUs (AMD EPYC).", "Our DFT code, r²SCAN single point with band energies (10 atoms, 5×5×5 k-mesh, bands at 4 k-points): 8 s on 4 vCPUs (AMD EPYC).", "Our DFT code, r²SCAN DFPT Γ-point phonons, permittivity and Born charges with their ground state (10 atoms, 5×5×5 k-mesh, 5×5×5 k-mesh for the density and further k-points of its own for the field's response): 31 s on 16 vCPUs (AMD EPYC).", "pydefect, finite-size charge corrections, 13 runs: 2 to 4 s each on 4 vCPUs (AMD EPYC), summing to 36 s.", "Its runs, timed or not, include those on the perfect crystal, and the semilocal search for the defect's structures."]}}